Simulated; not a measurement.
{"formula": "La4RuGa3", "space_group": "Pmm2", "property": "plasma frequency and Fermi velocity", "method": {"name": "r²SCAN", "program": "The DFT code and BoltzTraP2 26.3.1", "known_error": "In our tests on 28 metals, its plasma frequencies missed the measured ones by 13% in the median and were mostly too high, most of all in the magnets Fe and FeSn, at 1.7 and 2.6 times the measured."}, "notes": ["BoltzTraP2 interpolated the bands from 424 irreducible k-points. The sums over the Fermi surface are at 300 K, without spin–orbit coupling. The plasma frequency is Drude's, unscreened. All electrons are taken to have one mean free path λ, which isn't calculated. Correlations that make electrons heavier are left out.", "These are the figures of the magnetic order that is given, and can change much with that order."], "caution": "The crystal's structure or ground state is in some doubt; see the notes after the results.", "values": {"plasma_frequency_eV": 2.45, "rms_fermi_velocity_1e5_m_per_s": 2.94, "resistivity_times_mean_free_path_1e-16_ohm_m2": 26.5, "lowest_plasma_frequency_eV": 2.05, "highest_plasma_frequency_eV": 2.7, "resistivity_times_mean_free_path_along_best_axis_1e-16_ohm_m2": 22.1, "resistivity_times_mean_free_path_along_worst_axis_1e-16_ohm_m2": 34.9, "spin_polarisation_of_current_percent": 0}, "structure": {"cell": {"a": 4.223, "b": 4.589, "c": 10.964}, "sites": [["La", "1a", 0, 0, 0], ["La", "1b", 0, 0.5, 0.4671], ["La", "1c", 0.5, 0, 0.6932], ["La", "1d", 0.5, 0.5, 0.1913], ["Ru", "1a", 0, 0, 0.2215], ["Ga", "1b", 0, 0.5, 0.7643], ["Ga", "1c", 0.5, 0, 0.3864], ["Ga", "1d", 0.5, 0.5, 0.9026]], "relaxed_in": "r²SCAN", "starting_structure": "a calculated one from the Alexandria database"}, "ground_state": {"method": "r²SCAN", "program": "dft", "energy_above_hull_meV_per_atom": 53, "magnetic_order": "ferromagnetic", "kind_of_order_is_decided_in_this_method": false}, "notes_on_the_results": {"notes": ["The plasma frequency is 2.70 eV along a, 2.54 along b and 2.05 along c, with a root mean square of 2.45.", "The resistivity times λ is 22.1 × 10⁻¹⁶ Ω m² along a, 25.5 along b and 34.9 along c, with a harmonic mean of 26.5.", "The mean plasma frequency is 1.73 eV for the majority spin and 1.73 eV for the minority spin, which add in squares. In these sums the two spins have 0.35 and 0.35 states per eV and atom, with root-mean-square velocities of 2.93 and 2.95 × 10⁵ m/s. With one relaxation time, the current's spin polarisation is 0%.", "The remaining notes are on the crystal's structure and ground state.", "The crystal's relaxation moved far from the starting structure.", "The magnetic order is undecided, since a rougher run with opposed spins, which are slight within the atomic spheres, ended near or below parallel spins and wasn't followed up. DFT often gives a metal weak moments that the real one lacks, so this one's may not be real."]}, "run_times": {"this_property": ["r²SCAN single point with band energies, 5 runs (8 atoms, 432 k-points, spin-polarised): from 48 s (bands at 72 k-points) to 74 s (bands at 320 k-points) on 16 vCPUs (AMD EPYC), summing to 5.4 min.", "BoltzTraP2, band interpolation and Boltzmann transport, 3 runs (8 atoms): from 6 s (15 bands, 72 irreducible k-points) to 8 s (16 bands, 424 irreducible k-points) on 4 vCPUs (AMD EPYC), summing to 21 s.", "Together these used 87 vCPU-minutes."]}}